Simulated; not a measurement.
{"formula": "Cs2UCl4F2", "space_group": "P-1", "property": "refractive index and optical absorption", "method": {"name": "r²SCAN+U by independent particles, moved to HSE06's gap, without excitons, local fields, phonons or spin–orbit coupling", "program": "dft", "known_error": "We have no test on magnets, and in our tests on 54 other crystals with direct gaps over 1.2 eV, it missed the refractive index measured below the gap by 3% on average."}, "notes": ["In a magnet one shift for all transitions is crude, and those within an ion's own shell, which colour many such crystals, are missing. With uranium, spin–orbit coupling could lower the edge by anything from almost nothing to about 1.2 eV, and no value from this spectrum is corrected for that. If p, d or f levels of uranium form a band edge, spin–orbit coupling mixes them, which can brighten a weak or forbidden transition, though not one that parity forbids, and can shrink the spread between polarisations. r²SCAN+U misplaces the f levels of uranium, so the transitions from or to them are unreliable.", "Spin–orbit coupling, which is left out, splits a partly filled f shell, and may change the gap and this spectrum markedly.", "The onsets share the error of HSE06's gap. We have no test on such magnets, and in our tests on four magnetic dioxides of actinides HSE06 missed the measured gap by 0.3 eV on average.", "Coordinates of k are in the reciprocal axes of the conventional cell.", "The remaining notes are on the crystal's structure and ground state.", "The ground state's moments on uranium are the spins alone, without the orbital moments that spin–orbit coupling brings. The real moments on uranium, and their order, may be quite different, or they may vanish.", "An order of f orbitals can distort a crystal far more here than it really does.", "In our tests on UO₂, CeO₂ and CeF₃, the gap in r²SCAN+U was about 1 to 3 eV too narrow (against the measured gaps in Chen and Kaltsoyannis, J. Phys. Chem. C 126, 11426, 2022; Lukens et al., Chemical Science, 2023; and Itoh et al., Journal of Luminescence, 2009).", "With spin–orbit coupling a gap in r²SCAN+U is usually too narrow, so it needn't be nearer the real one than the gap without.", "r²SCAN+U can choose the wrong magnetic order, or give one to a crystal that really has none."], "caution": "Some of these results are doubtful; see the notes after them.", "values": {"refractive_index_at_long_wavelengths": 1.63, "electronic_permittivity": 2.67, "refractive_index_at_589_nm": 1.65, "refractive_index_at_589_nm_by_polarisation": {"at 46° from a": 1.61, "at 44° from a": 1.67, "at 56° from b": 1.68}, "birefringence_at_long_wavelengths": 0.066, "birefringence_at_589_nm": 0.073, "abbe_number": 47, "onset_of_direct_absorption_at_1_per_μm_eV": 5.43, "onset_above_band_gap_eV": 1.8, "onset_of_direct_absorption_at_10_per_μm_eV": 5.73, "direct_absorption_at_589_nm_per_μm": 0, "efficiency_of_an_ideal_solar_cell_0.5_μm_thick_by_direct_absorption_percent": 0.0}, "structure": {"cell": {"a": 5.884, "b": 7.204, "c": 7.21, "alpha": 65.5, "beta": 82.41, "gamma": 81.15}, "sites": [["Cs", "2i", 0.321, 0.345, 0.3242], ["U", "1a", 0, 0, 0], ["Cl", "2i", 0.1982, 0.8562, 0.3562], ["Cl", "2i", 0.2111, 0.3453, 0.8438], ["F", "2i", 0.2676, 0.8376, 0.8892]], "relaxed_in": "r²SCAN+U (U = 1 eV on uranium)", "starting_structure": "a calculated one, made by putting other elements into a structure from the Materials Project or the Crystallography Open Database and relaxing it with the learned potential PET-OMat"}, "ground_state": {"method": "r²SCAN+U", "program": "dft", "energy_above_hull_meV_per_atom": 10, "magnetic_order": "ferromagnetic", "kind_of_order_is_decided_in_this_method": false}, "notes_on_the_results": {"notes": ["Every transition is moved up by 1.39 eV, which makes the least direct gap 3.65 eV, as in HSE06. That is also its band gap, to within 0.02 eV.", "The transition across r²SCAN+U's least direct gap, at the zone-boundary point k = (0.5, 0, 0), is forbidden or nearly so: its Kane energy 2|p|²/m is under 0.01 eV. No transition at that point up to 3.0 eV higher has a mean Kane energy of 1 eV.", "Direct absorption that is under 1 per μm, but can still matter in a thick piece, begins at the least direct gap of 3.65 eV.", "Some polarisation reaches 1 per μm at 4.49 eV, but from 4.53 to 5.33 eV none does, and only at 5.55 eV do they all. The first polarisation lies at 51° from b and the last at 42° from a, 81° apart. In between, the strongest absorption falls back to 0.00 per μm, at 4.67 eV.", "Up to 11 eV, the mean ε₂, smoothed by 0.1 eV, has 5 peaks, of which the lowest in energy and the most prominent are 0.53 at 5.8 eV, 0.90 at 6.5 eV, 2.8 at 9.7 eV and 3.8 at 10.6 eV.", "A weaker band lies below the main absorption, and the onset at 1 per μm may be either's.", "The remaining notes are on the crystal's structure and ground state.", "The crystal's relaxation began in space group C2/m with 9 atoms in the primitive cell, and didn't keep that symmetry.", "The magnetic order is undecided, since the lowest states are too close to rank with confidence."]}, "run_times": {"this_property": ["HSE06 single point with band energies, 2 runs (9 atoms, 36 k-points, bands at 7 k-points, spin-polarised): 5.7 to 22 min each on 16 vCPUs.", "PBEsol+U single point, with its SCF unconverged (9 atoms, 12 k-points, spin-polarised): 27 s on 4 vCPUs (AMD EPYC).", "PBEsol+U single point, 2 runs (9 atoms, 12 k-points, spin-polarised): 10 to 73 s each on 4 vCPUs.", "PBEsol+U search for the lowest filling of the orbitals (9 atoms, 12 k-points, spin-polarised, light settings): 93 s on 4 vCPUs (AMD EPYC).", "r²SCAN+U single point with independent-particle optics, 2 runs (9 atoms, 168 k-points, spin-polarised): 58 s (1 k-point for the optics, 30 empty bands) and 17 min (61 empty bands, k·p interpolation between the k-points) on 16 vCPUs.", "Together these used 12 vCPU-hours."]}}